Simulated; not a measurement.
{"formula": "Ba2VN3", "space_group": "Cmce", "property": "point defect", "of": {"defect": "C on N's site", "site": ["N", "8e", 0.25, 0.277, 0.25]}, "method": {"name": "HSE06 supercell at one k-point, with the atoms held where r²SCAN left them after a search in PBEsol, and corrected for its size", "program": "VASP 6.6.1, with our DFT code for the band gap and the permittivities, and pydefect 0.10.1 for the correction"}, "notes": ["Charges from +1 to −1 were calculated, in a supercell of 72 atoms whose images lie 10.6 Å apart. There, at one mean-value k-point, away from Γ, VASP relaxed twelve defect structures with PBEsol, and then, with r²SCAN, the best at each charge that the defect held. A relaxation stops, often at its first step in the second functional, once it is predicted to gain under 4 meV more in the first or 8 meV in the second, and that gain is counted. One that runs out of steps may have up to 50 meV left. The size correction (after Kumagai and Oba) uses a static permittivity of 18 to 26 by axis. Of three sites it is on the one that is lowest at a charge of −1, by 0.47 and 0.49 eV in PBEsol. Its other charges were started only there, and on another site its levels may differ.", "Each charge's spin was chosen at a k-point that splits degenerate levels, and in PBEsol unless another came close there, so a higher one may be the true one. Only the nearest neighbours are listed, so longer bonds may be left out.", "The remaining notes are on the crystal's structure and ground state.", "The gap in r²SCAN is typically 20 to 30% too narrow, by our tests."], "caution": "Some of these results are doubtful; see the notes after them.", "structure": {"cell": {"a": 5.885, "b": 11.576, "c": 12.998}, "sites": [["Ba", "8f", 0, 0.0558, 0.1456], ["Ba", "8f", 0, 0.1411, 0.5775], ["V", "8f", 0, 0.245, 0.3321], ["N", "8e", 0.25, 0.277, 0.25], ["N", "8f", 0, 0.0961, 0.3658], ["N", "8f", 0, 0.1665, 0.9426]], "relaxed_in": "r²SCAN", "starting_structure": "a calculated one from the Materials Project"}, "values": {"host_band_gap_eV": 2.4, "stable_charges": [1, 0, -1], "transition_levels": [{"charges": "+1/0", "above_valence_band_eV": 0.36, "below_conduction_band_eV": 2.04}, {"charges": "0/-1", "above_valence_band_eV": 0.9, "below_conduction_band_eV": 1.51}]}, "ground_state": {"method": "r²SCAN", "program": "our DFT code", "energy_above_hull_meV_per_atom": 0, "magnetic_order": "none"}, "notes_on_the_results": {"notes": ["VASP then ran HSE06 on four of the defect's structures and on the perfect cell, with the atoms held. Those are the states that were stable in r²SCAN or might become so, and the hybrid hasn't tested any other charge. The valence-band top is the perfect cell's highest level, moved by r²SCAN's step from its k-point to the true top, and the gap of 2.4 eV is HSE06's by our DFT code.", "As the Fermi level rises through the gap, the defect's charge goes from +1 to 0, then −1. (+1/0) lies 0.36 eV above the valence-band top and 2.04 eV below the conduction-band bottom. (0/−1) lies 0.90 eV above the valence-band top and 1.51 eV below the conduction-band bottom.", "Counting from the valence-band top, the study from r²SCAN's energies, in the same gap, has (+1/0) at 0.43 eV; (0/−1) at 0.91 eV. Not all of that study's levels are settled.", "At a charge of −1, it has 2 V at 1.91 Å, where N had 2 V at 1.86 Å. At a charge of 0, with one unpaired electron and 73% of the atoms' spin on one C, two N and two V, it has 2 V at 1.91 Å, where N had 2 V at 1.86 Å. At a charge of +1, with two unpaired electrons and 36% of the atoms' spin on one C and one V, it has 2 V at 1.94 Å, where N had 2 V at 1.86 Å.", "HSE06 often makes so wide a gap too narrow, by a few tenths of an eV or, in the widest, by over 2 eV, so levels may lie further from one edge or both than is given, and one just inside the true gap may be missed.", "The remaining notes are on the crystal's structure and ground state.", "Learned potentials relaxed some other structures of this formula and put them higher, and DFT didn't calculate them, so one may still be lower."], "on_the_method": {"known_error": "Only two deep acceptors' levels were checked, which were 0.06 and 0.13 eV deeper than measured."}}, "run_times": {"this_property": ["Our DFT code, r²SCAN single point (24 atoms, 24 k-points): 13 s on 4 vCPUs (AMD EPYC).", "Our DFT code, HSE06 single point with band energies (24 atoms, 24 k-points, bands at 1 k-point): 3.1 min on 16 vCPUs (AMD EPYC).", "Our DFT code, r²SCAN single point with band energies (24 atoms, 75 k-points, bands at 4 k-points): 8 s on 16 vCPUs (AMD EPYC).", "Our DFT code, r²SCAN DFPT Γ-point phonons, permittivity and Born charges with their ground state (24 atoms, 48 k-points, further k-points of its own for the field's response): 1.9 min on 16 vCPUs (AMD EPYC).", "pydefect, finite-size charge corrections, 21 runs: 2 to 5 s each on 4 vCPUs, summing to 56 s.", "Its runs, timed or not, include those on the perfect crystal, and the semilocal search for the defect's structures."]}}